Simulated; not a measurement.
{"material": "amorphous La₁O₁.₀₉N₀.₂₇ on GaN", "family": "amorphous insulators on GaN and silicon carbide", "design": {"channel": "GaN", "host": "La", "guest": null, "share": 0.3, "nitrogen": 0.2}, "what": "one periodic stack of amorphous La₁O₁.₀₉N₀.₂₇ and GaN(0001), with two interfaces", "formula": "Ga120La41H18N133O51", "method": "Quenched from the melt with the learned potential PET-MAD, and partly relaxed in r²SCAN with the channel's inner planes held. The barriers use this stack's line-up, HSE06 edges for the channel, and dielectric-dependent PBE0 edges for the vibrating glass. The channel is two mirrored halves, whose backs are capped with hydrogen and face each other across a gap.", "check_against_measurements": {"summary": "Barriers for holes were compared with 18 photoemission values from three groups, mostly of simple oxides on GaN. A change of insulator within one group's values was 0.63 eV off, against 1.03 eV for predicting no change, but among the metal oxides alone it was hardly better than predicting no change. Barriers for electrons failed the same check (1.6 eV off, no better than no change), and oxynitrides, the interface's own dipole and the other properties are unchecked.", "properties": {"barrier for holes": {"bar": "missed, with an error in a change of 0.63 eV, where 0.5 was allowed and predicting no change gives 1.03", "least_change_taken_as_resolved": "0.65 eV"}}, "failed": {"barrier for electrons": "an error in a change of 1.63 eV, against a bar of 0.50 and 1.60 for predicting no change"}}, "known_limit": "Against 12 measured cases on GaN and SiC, ten of this method's conduction edges were within about 0.8 eV, as often high as low. MgO's was about 3 eV too low, and that of an oxide of Al and Ti 1.5 eV too high. So a change in the barrier for electrons between insulators was no better than predicting none.", "caveats": ["By our own rule, a cell is partly crystallised if its cations' strongest Bragg peak is over half a perfect crystal's. Glassy ones have 0.15 to 0.4 of it, and some lie between.", "The hybrid's gaps of these glasses can miss those of real films by about 2 eV either way. Silica's is 9.9 eV against a measured 8.9 (Afanas'ev and Stesmans, 2000), and MgO's barriers on GaN are 2.3 eV for holes and 0.1 for electrons, against a measured 1.2 and 2.8 (Supardan and colleagues, 2019)."], "against_photoemission": "This very pair wasn't compared. In the check's La₂O₃ on GaN, the barrier for holes is 0.97 eV below one group's measured value. Nitrogen moves the valence edge, and this design may miss by another amount.", "quench_ps": 13.8, "partly_crystallised": false, "strongest_bragg_peak_of_the_cations": 0.425, "barriers_ev": {"electrons": 0.867, "holes": -0.814}, "r2scan_gap_at_one_k_point_ev": 1.154, "largest_force_left_ev_angstrom": 0.336, "structure_from_learned_potential": {"lattice_angstrom": [[9.567, 5.524, 0.0], [-9.567, 5.524, 0.0], [0.0, 0.0, 49.706]], "sites_fractional": [["Ga", 0.007, 0.4939, 0.5641], ["Ga", 0.1693, 0.8587, 0.5676], ["Ga", 0.0124, 0.9955, 0.5667], ["Ga", 0.1571, 0.359, 0.5664], ["Ga", 0.336, 0.6933, 0.5643], ["Ga", 0.3528, 0.1798, 0.5656], ["Ga", 0.495, 0.5061, 0.5668], ["Ga", 0.6778, 0.8638, 0.5668], ["Ga", 0.4862, 0.9868, 0.5645], ["Ga", 0.6736, 0.3324, 0.5659], ["Ga", 0.8347, 0.6704, 0.5573], ["Ga", 0.8112, 0.1411, 0.5618], ["N", 0.1591, 0.6733, 0.5522], ["N", 0.332, 0.0103, 0.5506], ["N", 0.176, 0.186, 0.5572], ["N", 0.3319, 0.515, 0.5531], ["N", 0.5094, 0.8375, 0.5493], ["N", 0.513, 0.3488, 0.5525], ["N", 0.6669, 0.6774, 0.5555], ["N", 0.8508, 0.9983, 0.5499], ["N", 0.6533, 0.1613, 0.5509], ["N", 0.8386, 0.5019, 0.5528], ["N", 0.0008, 0.8331, 0.5488], ["N", 0.9807, 0.3192, 0.5501], ["Ga", 0.1655, 0.6684, 0.5128], ["Ga", 0.333, 0.0008, 0.5121], ["Ga", 0.1677, 0.1694, 0.514], ["Ga", 0.333, 0.5021, 0.5131], ["Ga", 0.5013, 0.8338, 0.5113], ["Ga", 0.5019, 0.3351, 0.513], ["Ga", 0.6641, 0.6685, 0.5128], ["Ga", 0.8356, 0.9987, 0.5116], ["Ga", 0.6642, 0.1659, 0.512], ["Ga", 0.834, 0.4981, 0.5119], ["Ga", 0.0025, 0.8353, 0.5106], ["Ga", 0.9977, 0.3309, 0.5115], ["N", 0.0, 0.5, 0.4993], ["N", 0.1667, 0.8333, 0.4993], ["N", 0.0, 0.0, 0.4993], ["N", 0.1667, 0.3333, 0.4993], ["N", 0.3333, 0.6667, 0.4993], ["N", 0.3333, 0.1667, 0.4993], ["N", 0.5, 0.5, 0.4993], ["N", 0.6667, 0.8333, 0.4993], ["N", 0.5, 0.0, 0.4993], ["N", 0.6667, 0.3333, 0.4993], ["N", 0.8333, 0.6667, 0.4993], ["N", 0.8333, 0.1667, 0.4993], ["Ga", 0.0, 0.5, 0.46], ["Ga", 0.1667, 0.8333, 0.46], ["Ga", 0.0, 0.0, 0.46], ["Ga", 0.1667, 0.3333, 0.46], ["Ga", 0.3333, 0.6667, 0.46], ["Ga", 0.3333, 0.1667, 0.46], ["Ga", 0.5, 0.5, 0.46], ["Ga", 0.6667, 0.8333, 0.46], ["Ga", 0.5, 0.0, 0.46], ["Ga", 0.6667, 0.3333, 0.46], ["Ga", 0.8333, 0.6667, 0.46], ["Ga", 0.8333, 0.1667, 0.46], ["N", 0.1667, 0.6667, 0.4471], ["N", 0.3333, 1.0, 0.4471], ["N", 0.1667, 0.1667, 0.4471], ["N", 0.3333, 0.5, 0.4471], ["N", 0.5, 0.8333, 0.4471], ["N", 0.5, 0.3333, 0.4471], ["N", 0.6667, 0.6667, 0.4471], ["N", 0.8333, 1.0, 0.4471], ["N", 0.6667, 0.1667, 0.4471], ["N", 0.8333, 0.5, 0.4471], ["N", 0.0, 0.8333, 0.4471], ["N", 1.0, 0.3333, 0.4471], ["Ga", 0.1667, 0.6667, 0.4077], ["Ga", 0.3333, 1.0, 0.4077], ["Ga", 0.1667, 0.1667, 0.4077], ["Ga", 0.3333, 0.5, 0.4077], ["Ga", 0.5, 0.8333, 0.4077], ["Ga", 0.5, 0.3333, 0.4077], ["Ga", 0.6667, 0.6667, 0.4077], ["Ga", 0.8333, 1.0, 0.4077], ["Ga", 0.6667, 0.1667, 0.4077], ["Ga", 0.8333, 0.5, 0.4077], ["Ga", 0.0, 0.8333, 0.4077], ["Ga", 1.0, 0.3333, 0.4077], ["N", 0.0, 0.5, 0.3948], ["N", 0.1667, 0.8333, 0.3948], ["N", 0.0, 0.0, 0.3948], ["N", 0.1667, 0.3333, 0.3948], ["N", 0.3333, 0.6667, 0.3948], ["N", 0.3333, 0.1667, 0.3948], ["N", 0.5, 0.5, 0.3948], ["N", 0.6667, 0.8333, 0.3948], ["N", 0.5, 0.0, 0.3948], ["N", 0.6667, 0.3333, 0.3948], ["N", 0.8333, 0.6667, 0.3948], ["N", 0.8333, 0.1667, 0.3948], ["Ga", 0.0, 0.5, 0.3555], ["Ga", 0.1667, 0.8333, 0.3555], ["Ga", 0.0, 0.0, 0.3555], ["Ga", 0.1667, 0.3333, 0.3555], ["Ga", 0.3333, 0.6667, 0.3555], ["Ga", 0.3333, 0.1667, 0.3555], ["Ga", 0.5, 0.5, 0.3555], ["Ga", 0.6667, 0.8333, 0.3555], ["Ga", 0.5, 0.0, 0.3555], ["Ga", 0.6667, 0.3333, 0.3555], ["Ga", 0.8333, 0.6667, 0.3555], ["Ga", 0.8333, 0.1667, 0.3555], ["N", 0.1667, 0.6667, 0.3426], ["N", 0.3333, 1.0, 0.3426], ["N", 0.1667, 0.1667, 0.3426], ["N", 0.3333, 0.5, 0.3426], ["N", 0.5, 0.8333, 0.3426], ["N", 0.5, 0.3333, 0.3426], ["N", 0.6667, 0.6667, 0.3426], ["N", 0.8333, 1.0, 0.3426], ["N", 0.6667, 0.1667, 0.3426], ["N", 0.8333, 0.5, 0.3426], ["N", 0.0, 0.8333, 0.3426], ["N", 1.0, 0.3333, 0.3426], ["H", 0.3333, 1.0, 0.3221], ["H", 0.1667, 0.1667, 0.3221], ["H", 0.3333, 0.5, 0.3221], ["H", 0.5, 0.8333, 0.3221], ["H", 0.6667, 0.6667, 0.3221], ["H", 0.6667, 0.1667, 0.3221], ["H", 0.8333, 0.5, 0.3221], ["H", 0.0, 0.8333, 0.3221], ["H", 1.0, 0.3333, 0.3221], ["Ga", 0.0218, 0.51, 0.0001], ["Ga", 0.1722, 0.8406, 0.0128], ["Ga", 0.9886, 0.989, 0.9981], ["Ga", 0.1795, 0.3384, 0.997], ["Ga", 0.344, 0.6684, 0.0062], ["Ga", 0.3252, 0.1571, 0.9982], ["Ga", 0.5146, 0.5192, 0.998], ["Ga", 0.6589, 0.8083, 0.999], ["Ga", 0.5051, 0.9979, 0.9967], ["Ga", 0.6673, 0.3313, 0.9999], ["Ga", 0.8454, 0.6584, 0.9986], ["Ga", 0.8425, 0.1739, 0.9991], ["N", 0.1793, 0.6746, 0.0154], ["N", 0.3438, 0.0047, 0.0141], ["N", 0.16, 0.1609, 0.0108], ["N", 0.3394, 0.5002, 0.0135], ["N", 0.5077, 0.8358, 0.0134], ["N", 0.4957, 0.3349, 0.0097], ["N", 0.6859, 0.6628, 0.015], ["N", 0.8243, 0.993, 0.0108], ["N", 0.6688, 0.1643, 0.012], ["N", 0.844, 0.4938, 0.0125], ["N", 0.0006, 0.8317, 0.0135], ["N", 0.0136, 0.3382, 0.012], ["Ga", 0.1668, 0.664, 0.055], ["Ga", 0.3398, 0.0057, 0.0537], ["Ga", 0.1653, 0.166, 0.051], ["Ga", 0.3337, 0.4975, 0.0529], ["Ga", 0.503, 0.8361, 0.0528], ["Ga", 0.4996, 0.3345, 0.0508], ["Ga", 0.6685, 0.666, 0.0529], ["Ga", 0.8312, 0.9991, 0.0511], ["Ga", 0.6675, 0.1664, 0.0515], ["Ga", 0.8341, 0.4992, 0.0519], ["Ga", 0.9947, 0.8329, 0.0535], ["Ga", 0.0018, 0.3333, 0.0517], ["N", 0.0, 0.5, 0.0651], ["N", 0.1667, 0.8333, 0.0651], ["N", 0.0, 0.0, 0.0651], ["N", 0.1667, 0.3333, 0.0651], ["N", 0.3333, 0.6667, 0.0651], ["N", 0.3333, 0.1667, 0.0651], ["N", 0.5, 0.5, 0.0651], ["N", 0.6667, 0.8333, 0.0651], ["N", 0.5, 0.0, 0.0651], ["N", 0.6667, 0.3333, 0.0651], ["N", 0.8333, 0.6667, 0.0651], ["N", 0.8333, 0.1667, 0.0651], ["Ga", 0.0, 0.5, 0.1045], ["Ga", 0.1667, 0.8333, 0.1045], ["Ga", 0.0, 0.0, 0.1045], ["Ga", 0.1667, 0.3333, 0.1045], ["Ga", 0.3333, 0.6667, 0.1045], ["Ga", 0.3333, 0.1667, 0.1045], ["Ga", 0.5, 0.5, 0.1045], ["Ga", 0.6667, 0.8333, 0.1045], ["Ga", 0.5, 0.0, 0.1045], ["Ga", 0.6667, 0.3333, 0.1045], ["Ga", 0.8333, 0.6667, 0.1045], ["Ga", 0.8333, 0.1667, 0.1045], ["N", 0.1667, 0.6667, 0.1174], ["N", 0.3333, 1.0, 0.1174], ["N", 0.1667, 0.1667, 0.1174], ["N", 0.3333, 0.5, 0.1174], ["N", 0.5, 0.8333, 0.1174], ["N", 0.5, 0.3333, 0.1174], ["N", 0.6667, 0.6667, 0.1174], ["N", 0.8333, 1.0, 0.1174], ["N", 0.6667, 0.1667, 0.1174], ["N", 0.8333, 0.5, 0.1174], ["N", 0.0, 0.8333, 0.1174], ["N", 1.0, 0.3333, 0.1174], ["Ga", 0.1667, 0.6667, 0.1568], ["Ga", 0.3333, 1.0, 0.1568], ["Ga", 0.1667, 0.1667, 0.1568], ["Ga", 0.3333, 0.5, 0.1568], ["Ga", 0.5, 0.8333, 0.1568], ["Ga", 0.5, 0.3333, 0.1568], ["Ga", 0.6667, 0.6667, 0.1568], ["Ga", 0.8333, 1.0, 0.1568], ["Ga", 0.6667, 0.1667, 0.1568], ["Ga", 0.8333, 0.5, 0.1568], ["Ga", 0.0, 0.8333, 0.1568], ["Ga", 1.0, 0.3333, 0.1568], ["N", 0.0, 0.5, 0.1696], ["N", 0.1667, 0.8333, 0.1696], ["N", 0.0, 0.0, 0.1696], ["N", 0.1667, 0.3333, 0.1696], ["N", 0.3333, 0.6667, 0.1696], ["N", 0.3333, 0.1667, 0.1696], ["N", 0.5, 0.5, 0.1696], ["N", 0.6667, 0.8333, 0.1696], ["N", 0.5, 0.0, 0.1696], ["N", 0.6667, 0.3333, 0.1696], ["N", 0.8333, 0.6667, 0.1696], ["N", 0.8333, 0.1667, 0.1696], ["Ga", 0.0, 0.5, 0.209], ["Ga", 0.1667, 0.8333, 0.209], ["Ga", 0.0, 0.0, 0.209], ["Ga", 0.1667, 0.3333, 0.209], ["Ga", 0.3333, 0.6667, 0.209], ["Ga", 0.3333, 0.1667, 0.209], ["Ga", 0.5, 0.5, 0.209], ["Ga", 0.6667, 0.8333, 0.209], ["Ga", 0.5, 0.0, 0.209], ["Ga", 0.6667, 0.3333, 0.209], ["Ga", 0.8333, 0.6667, 0.209], ["Ga", 0.8333, 0.1667, 0.209], ["N", 0.1667, 0.6667, 0.2219], ["N", 0.3333, 1.0, 0.2219], ["N", 0.1667, 0.1667, 0.2219], ["N", 0.3333, 0.5, 0.2219], ["N", 0.5, 0.8333, 0.2219], ["N", 0.5, 0.3333, 0.2219], ["N", 0.6667, 0.6667, 0.2219], ["N", 0.8333, 1.0, 0.2219], ["N", 0.6667, 0.1667, 0.2219], ["N", 0.8333, 0.5, 0.2219], ["N", 0.0, 0.8333, 0.2219], ["N", 1.0, 0.3333, 0.2219], ["H", 0.3333, 1.0, 0.2424], ["H", 0.1667, 0.1667, 0.2424], ["H", 0.3333, 0.5, 0.2424], ["H", 0.5, 0.8333, 0.2424], ["H", 0.6667, 0.6667, 0.2424], ["H", 0.6667, 0.1667, 0.2424], ["H", 0.8333, 0.5, 0.2424], ["H", 0.0, 0.8333, 0.2424], ["H", 1.0, 0.3333, 0.2424], ["La", 0.9769, 0.3115, 0.7465], ["La", 0.1113, 0.6883, 0.7485], ["O", 0.4051, 0.7416, 0.8535], ["N", 0.079, 0.9358, 0.5992], ["O", 0.0482, 0.2165, 0.7105], ["La", 0.857, 0.0774, 0.6796], ["O", 0.906, 0.8982, 0.8187], ["O", 0.0957, 0.5681, 0.9649], ["O", 0.4445, 0.0568, 0.857], ["La", 0.8879, 0.8377, 0.6369], ["O", 0.8951, 0.0648, 0.7641], ["O", 0.8027, 0.2797, 0.7786], ["N", 0.4423, 0.0328, 0.6701], ["La", 0.8848, 0.4202, 0.943], ["La", 0.8855, 0.2541, 0.6185], ["O", 0.3326, 0.7319, 0.6462], ["O", 0.9019, 0.0525, 0.9083], ["O", 0.7173, 0.0495, 0.8559], ["O", 0.0567, 0.1343, 0.8586], ["La", 0.3784, 0.7486, 0.8104], ["O", 0.931, 0.4571, 0.8973], ["O", 0.6763, 0.6328, 0.6449], ["N", 0.0981, 0.4509, 0.5976], ["La", 0.9507, 0.4668, 0.8122], ["O", 0.7735, 0.3497, 0.8453], ["O", 0.2746, 0.0812, 0.9631], ["O", 0.9417, 0.9485, 0.9618], ["O", 0.9853, 0.1161, 0.6372], ["La", 0.7007, 0.4534, 0.8812], ["La", 0.0818, 0.7011, 0.8771], ["La", 0.6048, 0.2147, 0.6967], ["La", 0.8988, 0.2407, 0.8743], ["O", 0.8727, 0.2084, 0.9621], ["La", 0.0265, 0.1556, 0.8118], ["La", 0.9862, 0.9703, 0.7329], ["La", 0.6644, 0.6145, 0.7007], ["O", 0.6824, 0.0544, 0.7091], ["O", 0.7249, 0.3375, 0.6024], ["La", 0.2981, 0.3135, 0.6993], ["N", 0.5018, 0.4232, 0.7268], ["La", 0.1096, 0.8711, 0.8103], ["N", 0.7174, 0.0244, 0.5945], ["La", 0.9537, 0.5272, 0.6814], ["O", 0.356, 0.9494, 0.7925], ["O", 0.9091, 0.6101, 0.7803], ["La", 0.7077, 0.0082, 0.9391], ["O", 0.5573, 0.1754, 0.7423], ["La", 0.4872, 0.1856, 0.9357], ["N", 0.1682, 0.7367, 0.7024], ["La", 0.7874, 0.7302, 0.9327], ["La", 0.8894, 0.9093, 0.8678], ["O", 0.9043, 0.4666, 0.7263], ["N", 0.2422, 0.175, 0.8049], ["O", 0.4679, 0.4832, 0.6036], ["N", 0.5597, 0.6662, 0.9691], ["La", 0.1099, 0.1435, 0.938], ["La", 0.4595, 0.6124, 0.6426], ["La", 0.2344, 0.8284, 0.9516], ["La", 0.5867, 0.3897, 0.6309], ["O", 0.5962, 0.4905, 0.9207], ["O", 0.1086, 0.9077, 0.7612], ["La", 0.4347, 0.5505, 0.9321], ["La", 0.1583, 0.6849, 0.6176], ["O", 0.6697, 0.1611, 0.9129], ["O", 0.9363, 0.9017, 0.6826], ["La", 0.5186, 0.9661, 0.6298], ["O", 0.0147, 0.717, 0.6489], ["O", 0.8503, 0.2824, 0.6629], ["O", 0.5904, 0.7839, 0.9141], ["La", 0.1907, 0.9237, 0.6801], ["O", 0.0257, 0.3371, 0.8331], ["N", 0.5026, 0.6179, 0.7921], ["O", 0.1045, 0.9032, 0.8579], ["N", 0.8635, 0.6941, 0.8891], ["O", 0.2945, 0.1806, 0.9102], ["O", 0.3608, 0.334, 0.6535], ["La", 0.5021, 0.9088, 0.8825], ["O", 0.6654, 0.3286, 0.963], ["La", 0.4012, 0.5739, 0.7503], ["O", 0.7568, 0.7636, 0.7386], ["La", 0.3445, 0.1193, 0.766], ["O", 0.8805, 0.6439, 0.9624], ["N", 0.4733, 0.9686, 0.9591], ["La", 0.2827, 0.1395, 0.8653], ["O", 0.1246, 0.6854, 0.8284], ["O", 0.233, 0.0918, 0.7142], ["O", 0.446, 0.6023, 0.6903], ["La", 0.6336, 0.0263, 0.7566], ["La", 0.2099, 0.1946, 0.6183], ["O", 0.2354, 0.36, 0.9607], ["La", 0.6067, 0.1394, 0.8243], ["N", 0.3539, 0.8435, 0.592], ["La", 0.7336, 0.8065, 0.7866], ["O", 0.4484, 0.8023, 0.741], ["O", 0.5517, 0.3045, 0.794], ["O", 0.7131, 0.447, 0.6772], ["N", 0.1644, 0.5093, 0.7647], ["O", 0.3985, 0.1878, 0.6026], ["La", 0.7066, 0.422, 0.76], ["O", 0.6145, 0.9295, 0.7987], ["La", 0.4377, 0.4017, 0.816], ["La", 0.4415, 0.8241, 0.6945], ["O", 0.2626, 0.8229, 0.9089], ["O", 0.4905, 0.371, 0.8579], ["O", 0.6311, 0.879, 0.6565]]}, "structure_after_r2scan": {"lattice_angstrom": [[9.567, 5.524, 0.0], [-9.567, 5.524, 0.0], [0.0, 0.0, 49.706]], "sites_fractional": [["Ga", 0.0041, 0.4883, 0.5638], ["Ga", 0.187, 0.841, 0.5636], ["Ga", 0.0053, 0.9876, 0.5681], ["Ga", 0.1545, 0.3536, 0.5665], ["Ga", 0.328, 0.6846, 0.5647], ["Ga", 0.3466, 0.1741, 0.5667], ["Ga", 0.4932, 0.5031, 0.5665], ["Ga", 0.6695, 0.8557, 0.5661], ["Ga", 0.5025, 0.9907, 0.5662], ["Ga", 0.6698, 0.334, 0.5658], ["Ga", 0.84, 0.6738, 0.5592], ["Ga", 0.8071, 0.1386, 0.561], ["N", 0.1568, 0.6604, 0.5495], ["N", 0.342, 0.0118, 0.5508], ["N", 0.1703, 0.1782, 0.5574], ["N", 0.329, 0.5099, 0.5531], ["N", 0.5006, 0.8302, 0.5495], ["N", 0.5068, 0.3438, 0.5526], ["N", 0.6682, 0.6748, 0.5551], ["N", 0.845, 0.9934, 0.5503], ["N", 0.658, 0.1688, 0.5498], ["N", 0.8382, 0.5026, 0.5531], ["N", 0.012, 0.8335, 0.5503], ["N", 0.9797, 0.3145, 0.5499], ["Ga", 0.1656, 0.6662, 0.5114], ["Ga", 0.3355, 0.0024, 0.5123], ["Ga", 0.1671, 0.1687, 0.5146], ["Ga", 0.3324, 0.5018, 0.5133], ["Ga", 0.4999, 0.8332, 0.5115], ["Ga", 0.5009, 0.3341, 0.5132], ["Ga", 0.6648, 0.6683, 0.513], ["Ga", 0.8354, 0.9986, 0.5119], ["Ga", 0.6644, 0.1668, 0.5117], ["Ga", 0.8341, 0.4985, 0.5124], ["Ga", 0.0033, 0.8354, 0.5115], ["Ga", 0.9976, 0.3305, 0.5115], ["N", 0.0, 0.5, 0.4993], ["N", 0.1667, 0.8333, 0.4993], ["N", 0.0, 0.0, 0.4993], ["N", 0.1667, 0.3333, 0.4993], ["N", 0.3333, 0.6667, 0.4993], ["N", 0.3333, 0.1667, 0.4993], ["N", 0.5, 0.5, 0.4993], ["N", 0.6667, 0.8333, 0.4993], ["N", 0.5, 0.0, 0.4993], ["N", 0.6667, 0.3333, 0.4993], ["N", 0.8333, 0.6667, 0.4993], ["N", 0.8333, 0.1667, 0.4993], ["Ga", 0.0, 0.5, 0.46], ["Ga", 0.1667, 0.8333, 0.46], ["Ga", 0.0, 0.0, 0.46], ["Ga", 0.1667, 0.3333, 0.46], ["Ga", 0.3333, 0.6667, 0.46], ["Ga", 0.3333, 0.1667, 0.46], ["Ga", 0.5, 0.5, 0.46], ["Ga", 0.6667, 0.8333, 0.46], ["Ga", 0.5, 0.0, 0.46], ["Ga", 0.6667, 0.3333, 0.46], ["Ga", 0.8333, 0.6667, 0.46], ["Ga", 0.8333, 0.1667, 0.46], ["N", 0.1667, 0.6667, 0.4471], ["N", 0.3333, 1.0, 0.4471], ["N", 0.1667, 0.1667, 0.4471], ["N", 0.3333, 0.5, 0.4471], ["N", 0.5, 0.8333, 0.4471], ["N", 0.5, 0.3333, 0.4471], ["N", 0.6667, 0.6667, 0.4471], ["N", 0.8333, 1.0, 0.4471], ["N", 0.6667, 0.1667, 0.4471], ["N", 0.8333, 0.5, 0.4471], ["N", 0.0, 0.8333, 0.4471], ["N", 1.0, 0.3333, 0.4471], ["Ga", 0.1667, 0.6667, 0.4077], ["Ga", 0.3333, 1.0, 0.4077], ["Ga", 0.1667, 0.1667, 0.4077], ["Ga", 0.3333, 0.5, 0.4077], ["Ga", 0.5, 0.8333, 0.4077], ["Ga", 0.5, 0.3333, 0.4077], ["Ga", 0.6667, 0.6667, 0.4077], ["Ga", 0.8333, 1.0, 0.4077], ["Ga", 0.6667, 0.1667, 0.4077], ["Ga", 0.8333, 0.5, 0.4077], ["Ga", 0.0, 0.8333, 0.4077], ["Ga", 1.0, 0.3333, 0.4077], ["N", 0.0, 0.5, 0.3948], ["N", 0.1667, 0.8333, 0.3948], ["N", 0.0, 0.0, 0.3948], ["N", 0.1667, 0.3333, 0.3948], ["N", 0.3333, 0.6667, 0.3948], ["N", 0.3333, 0.1667, 0.3948], ["N", 0.5, 0.5, 0.3948], ["N", 0.6667, 0.8333, 0.3948], ["N", 0.5, 0.0, 0.3948], ["N", 0.6667, 0.3333, 0.3948], ["N", 0.8333, 0.6667, 0.3948], ["N", 0.8333, 0.1667, 0.3948], ["Ga", 0.0, 0.5, 0.3555], ["Ga", 0.1667, 0.8333, 0.3555], ["Ga", 0.0, 0.0, 0.3555], ["Ga", 0.1667, 0.3333, 0.3555], ["Ga", 0.3333, 0.6667, 0.3555], ["Ga", 0.3333, 0.1667, 0.3555], ["Ga", 0.5, 0.5, 0.3555], ["Ga", 0.6667, 0.8333, 0.3555], ["Ga", 0.5, 0.0, 0.3555], ["Ga", 0.6667, 0.3333, 0.3555], ["Ga", 0.8333, 0.6667, 0.3555], ["Ga", 0.8333, 0.1667, 0.3555], ["N", 0.1667, 0.6667, 0.3426], ["N", 0.3333, 1.0, 0.3426], ["N", 0.1667, 0.1667, 0.3426], ["N", 0.3333, 0.5, 0.3426], ["N", 0.5, 0.8333, 0.3426], ["N", 0.5, 0.3333, 0.3426], ["N", 0.6667, 0.6667, 0.3426], ["N", 0.8333, 1.0, 0.3426], ["N", 0.6667, 0.1667, 0.3426], ["N", 0.8333, 0.5, 0.3426], ["N", 0.0, 0.8333, 0.3426], ["N", 1.0, 0.3333, 0.3426], ["H", 0.3333, 1.0, 0.3221], ["H", 0.1667, 0.1667, 0.3221], ["H", 0.3333, 0.5, 0.3221], ["H", 0.5, 0.8333, 0.3221], ["H", 0.6667, 0.6667, 0.3221], ["H", 0.6667, 0.1667, 0.3221], ["H", 0.8333, 0.5, 0.3221], ["H", 0.0, 0.8333, 0.3221], ["H", 1.0, 0.3333, 0.3221], ["Ga", 0.0198, 0.5107, 0.9993], ["Ga", 0.1722, 0.8342, 0.0121], ["Ga", 0.991, 0.9865, 0.9991], ["Ga", 0.1735, 0.3365, 0.9977], ["Ga", 0.36, 0.6686, 0.9996], ["Ga", 0.3225, 0.159, 0.9991], ["Ga", 0.5035, 0.5149, 0.9997], ["Ga", 0.6533, 0.8134, 0.0003], ["Ga", 0.4976, 0.9962, 0.9973], ["Ga", 0.664, 0.3302, 0.0], ["Ga", 0.8389, 0.657, 0.9982], ["Ga", 0.8372, 0.1707, 0.9981], ["N", 0.1853, 0.6717, 0.0138], ["N", 0.3383, 0.0048, 0.0145], ["N", 0.157, 0.1605, 0.0118], ["N", 0.3313, 0.4951, 0.0146], ["N", 0.5051, 0.8395, 0.0146], ["N", 0.494, 0.3349, 0.0106], ["N", 0.6801, 0.6638, 0.0141], ["N", 0.8258, 0.9934, 0.0108], ["N", 0.6661, 0.1634, 0.012], ["N", 0.8411, 0.4942, 0.0123], ["N", 0.9998, 0.8263, 0.0137], ["N", 0.0065, 0.3362, 0.0116], ["Ga", 0.1689, 0.663, 0.0533], ["Ga", 0.3387, 0.0049, 0.0535], ["Ga", 0.1651, 0.1667, 0.0512], ["Ga", 0.3325, 0.4987, 0.0527], ["Ga", 0.5004, 0.8346, 0.0526], ["Ga", 0.4991, 0.3345, 0.051], ["Ga", 0.6683, 0.6663, 0.0526], ["Ga", 0.8309, 0.9992, 0.0509], ["Ga", 0.6669, 0.1656, 0.0512], ["Ga", 0.8342, 0.4992, 0.0514], ["Ga", 0.9957, 0.8324, 0.0532], ["Ga", 0.001, 0.3331, 0.0511], ["N", 0.0, 0.5, 0.0651], ["N", 0.1667, 0.8333, 0.0651], ["N", 0.0, 0.0, 0.0651], ["N", 0.1667, 0.3333, 0.0651], ["N", 0.3333, 0.6667, 0.0651], ["N", 0.3333, 0.1667, 0.0651], ["N", 0.5, 0.5, 0.0651], ["N", 0.6667, 0.8333, 0.0651], ["N", 0.5, 0.0, 0.0651], ["N", 0.6667, 0.3333, 0.0651], ["N", 0.8333, 0.6667, 0.0651], ["N", 0.8333, 0.1667, 0.0651], ["Ga", 0.0, 0.5, 0.1045], ["Ga", 0.1667, 0.8333, 0.1045], ["Ga", 0.0, 0.0, 0.1045], ["Ga", 0.1667, 0.3333, 0.1045], ["Ga", 0.3333, 0.6667, 0.1045], ["Ga", 0.3333, 0.1667, 0.1045], ["Ga", 0.5, 0.5, 0.1045], ["Ga", 0.6667, 0.8333, 0.1045], ["Ga", 0.5, 0.0, 0.1045], ["Ga", 0.6667, 0.3333, 0.1045], ["Ga", 0.8333, 0.6667, 0.1045], ["Ga", 0.8333, 0.1667, 0.1045], ["N", 0.1667, 0.6667, 0.1174], ["N", 0.3333, 1.0, 0.1174], ["N", 0.1667, 0.1667, 0.1174], ["N", 0.3333, 0.5, 0.1174], ["N", 0.5, 0.8333, 0.1174], ["N", 0.5, 0.3333, 0.1174], ["N", 0.6667, 0.6667, 0.1174], ["N", 0.8333, 1.0, 0.1174], ["N", 0.6667, 0.1667, 0.1174], ["N", 0.8333, 0.5, 0.1174], ["N", 0.0, 0.8333, 0.1174], ["N", 1.0, 0.3333, 0.1174], ["Ga", 0.1667, 0.6667, 0.1568], ["Ga", 0.3333, 1.0, 0.1568], ["Ga", 0.1667, 0.1667, 0.1568], ["Ga", 0.3333, 0.5, 0.1568], ["Ga", 0.5, 0.8333, 0.1568], ["Ga", 0.5, 0.3333, 0.1568], ["Ga", 0.6667, 0.6667, 0.1568], ["Ga", 0.8333, 1.0, 0.1568], ["Ga", 0.6667, 0.1667, 0.1568], ["Ga", 0.8333, 0.5, 0.1568], ["Ga", 0.0, 0.8333, 0.1568], ["Ga", 1.0, 0.3333, 0.1568], ["N", 0.0, 0.5, 0.1696], ["N", 0.1667, 0.8333, 0.1696], ["N", 0.0, 0.0, 0.1696], ["N", 0.1667, 0.3333, 0.1696], ["N", 0.3333, 0.6667, 0.1696], ["N", 0.3333, 0.1667, 0.1696], ["N", 0.5, 0.5, 0.1696], ["N", 0.6667, 0.8333, 0.1696], ["N", 0.5, 0.0, 0.1696], ["N", 0.6667, 0.3333, 0.1696], ["N", 0.8333, 0.6667, 0.1696], ["N", 0.8333, 0.1667, 0.1696], ["Ga", 0.0, 0.5, 0.209], ["Ga", 0.1667, 0.8333, 0.209], ["Ga", 0.0, 0.0, 0.209], ["Ga", 0.1667, 0.3333, 0.209], ["Ga", 0.3333, 0.6667, 0.209], ["Ga", 0.3333, 0.1667, 0.209], ["Ga", 0.5, 0.5, 0.209], ["Ga", 0.6667, 0.8333, 0.209], ["Ga", 0.5, 0.0, 0.209], ["Ga", 0.6667, 0.3333, 0.209], ["Ga", 0.8333, 0.6667, 0.209], ["Ga", 0.8333, 0.1667, 0.209], ["N", 0.1667, 0.6667, 0.2219], ["N", 0.3333, 1.0, 0.2219], ["N", 0.1667, 0.1667, 0.2219], ["N", 0.3333, 0.5, 0.2219], ["N", 0.5, 0.8333, 0.2219], ["N", 0.5, 0.3333, 0.2219], ["N", 0.6667, 0.6667, 0.2219], ["N", 0.8333, 1.0, 0.2219], ["N", 0.6667, 0.1667, 0.2219], ["N", 0.8333, 0.5, 0.2219], ["N", 0.0, 0.8333, 0.2219], ["N", 1.0, 0.3333, 0.2219], ["H", 0.3333, 1.0, 0.2424], ["H", 0.1667, 0.1667, 0.2424], ["H", 0.3333, 0.5, 0.2424], ["H", 0.5, 0.8333, 0.2424], ["H", 0.6667, 0.6667, 0.2424], ["H", 0.6667, 0.1667, 0.2424], ["H", 0.8333, 0.5, 0.2424], ["H", 0.0, 0.8333, 0.2424], ["H", 1.0, 0.3333, 0.2424], ["La", 0.9184, 0.2954, 0.7467], ["La", 0.0682, 0.6814, 0.7495], ["O", 0.3366, 0.7178, 0.8561], ["N", 0.0231, 0.9311, 0.6038], ["O", 0.9997, 0.2, 0.7121], ["La", 0.8099, 0.0743, 0.6798], ["O", 0.8469, 0.8777, 0.8188], ["O", 0.0723, 0.5704, 0.9638], ["O", 0.3949, 0.0315, 0.8539], ["La", 0.8323, 0.8249, 0.6389], ["O", 0.83, 0.0398, 0.7637], ["O", 0.7521, 0.2659, 0.7804], ["N", 0.389, 0.0111, 0.669], ["La", 0.8637, 0.4333, 0.9416], ["La", 0.8647, 0.2547, 0.6185], ["O", 0.292, 0.7152, 0.646], ["O", 0.8559, 0.9934, 0.9138], ["O", 0.6785, 0.0387, 0.8583], ["O", 0.0065, 0.1193, 0.8609], ["La", 0.3279, 0.7378, 0.8116], ["O", 0.9269, 0.4612, 0.8966], ["O", 0.6275, 0.6149, 0.6488], ["N", 0.0869, 0.448, 0.5975], ["La", 0.9175, 0.4573, 0.8106], ["O", 0.7416, 0.3407, 0.8462], ["O", 0.2748, 0.0982, 0.9639], ["O", 0.9574, 0.9385, 0.9633], ["O", 0.9465, 0.1159, 0.638], ["La", 0.6622, 0.4424, 0.8807], ["La", 0.0573, 0.694, 0.8762], ["La", 0.5285, 0.1918, 0.6992], ["La", 0.8665, 0.2446, 0.8727], ["O", 0.8558, 0.1923, 0.9608], ["La", 0.9715, 0.1332, 0.812], ["La", 0.931, 0.9541, 0.7321], ["La", 0.6074, 0.5917, 0.7016], ["O", 0.6339, 0.0505, 0.7094], ["O", 0.7051, 0.3381, 0.6028], ["La", 0.2469, 0.3, 0.6991], ["N", 0.4446, 0.4041, 0.7284], ["La", 0.0453, 0.8445, 0.809], ["N", 0.6751, 0.0127, 0.5912], ["La", 0.9025, 0.5127, 0.6829], ["O", 0.2862, 0.9098, 0.7873], ["O", 0.8592, 0.6037, 0.7834], ["La", 0.6688, 0.0213, 0.9358], ["O", 0.5051, 0.1593, 0.7448], ["La", 0.4631, 0.218, 0.9344], ["N", 0.1262, 0.7241, 0.7032], ["La", 0.7661, 0.742, 0.9323], ["La", 0.8416, 0.892, 0.8681], ["O", 0.8539, 0.4595, 0.7281], ["N", 0.1865, 0.1523, 0.8065], ["O", 0.467, 0.4883, 0.6029], ["N", 0.5099, 0.6629, 0.9737], ["La", 0.0753, 0.136, 0.9381], ["La", 0.4094, 0.5847, 0.6416], ["La", 0.2178, 0.8441, 0.9506], ["La", 0.5541, 0.3761, 0.6319], ["O", 0.5468, 0.469, 0.9229], ["O", 0.0517, 0.8948, 0.7605], ["La", 0.4003, 0.5526, 0.932], ["La", 0.1178, 0.6741, 0.6189], ["O", 0.6469, 0.1925, 0.9113], ["O", 0.891, 0.896, 0.683], ["La", 0.4757, 0.9528, 0.6307], ["O", 0.9669, 0.6996, 0.6494], ["O", 0.8328, 0.2899, 0.6614], ["O", 0.548, 0.7744, 0.9148], ["La", 0.1415, 0.9063, 0.6802], ["O", 0.9897, 0.3257, 0.8327], ["N", 0.4462, 0.5997, 0.7928], ["O", 0.0539, 0.8864, 0.857], ["N", 0.8236, 0.6799, 0.8913], ["O", 0.2503, 0.1628, 0.9095], ["O", 0.3224, 0.3235, 0.6528], ["La", 0.4584, 0.8948, 0.8814], ["O", 0.6493, 0.3186, 0.9637], ["La", 0.3389, 0.5472, 0.7523], ["O", 0.7159, 0.7384, 0.739], ["La", 0.2885, 0.1007, 0.7659], ["O", 0.8425, 0.6329, 0.9617], ["N", 0.4521, 0.9551, 0.9605], ["La", 0.2336, 0.1166, 0.8643], ["O", 0.0813, 0.6732, 0.8282], ["O", 0.2025, 0.0833, 0.7135], ["O", 0.3904, 0.5801, 0.689], ["La", 0.5787, 0.0057, 0.7571], ["La", 0.1676, 0.1643, 0.6193], ["O", 0.2156, 0.3576, 0.9611], ["La", 0.5705, 0.1362, 0.8242], ["N", 0.3176, 0.8252, 0.5914], ["La", 0.678, 0.7857, 0.7859], ["O", 0.4087, 0.7769, 0.7407], ["O", 0.5015, 0.2921, 0.7954], ["O", 0.6573, 0.4194, 0.6791], ["N", 0.1005, 0.4911, 0.7669], ["O", 0.3743, 0.1765, 0.6038], ["La", 0.6555, 0.4123, 0.7615], ["O", 0.5611, 0.9184, 0.8004], ["La", 0.3817, 0.383, 0.817], ["La", 0.39, 0.7997, 0.6944], ["O", 0.2365, 0.8277, 0.9079], ["O", 0.4519, 0.3558, 0.8583], ["O", 0.5988, 0.8758, 0.6562]]}, "definitions": "The barrier for holes is the channel's valence edge less the insulator's, and that for electrons is the insulator's conduction edge less the channel's. By our own rule, the glass's valence edge passes over one filled level for every 20 anions, which in oxides usually puts it 0.2 to 0.7 eV under the highest, and with nitrogen can put it further. Its conduction edge passes over up to as many empty levels that are spread over fewer than ten atoms.", "run_times": ["r²SCAN and HSE06 on the channel's crystal (4 atoms): 11 s on 16 vCPUs (Intel Xeon).", "melt, quench and vibrations of the glass with PET-MAD, 6 runs (92 atoms): 1,346 to 2,414 s each on 4 vCPUs (AMD EPYC).", "r²SCAN relaxation of the glass in the DFT code, 6 runs (92 atoms): 142 to 926 s each on 16 vCPUs (AMD EPYC, Intel Xeon).", "levels of the glass in the DFT code, once with HSE06 and twice with dielectric-dependent PBE0, 6 runs (92 atoms): 283 to 610 s each on 16 vCPUs (AMD EPYC, Intel Xeon).", "melt and quench of the insulator on the channel with PET-MAD, 10 runs (273 atoms): 630 to 2,252 s each on 16 vCPUs (AMD EPYC, Intel Xeon).", "r²SCAN relaxation of the stack in the DFT code, 10 runs (363 atoms): 687 to 2,094 s each on 16 vCPUs (AMD EPYC, Intel Xeon)."]}